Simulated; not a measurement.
{"formula": "Li2ThGeSe4", "space_group": "P2/m", "property": "refractive index and optical absorption", "method": {"name": "r²SCAN by independent particles, moved to HSE06's gap, without excitons, local fields, phonons or spin–orbit coupling", "program": "dft", "known_error": "In our tests on 54 crystals with direct gaps over 1.2 eV, it missed the refractive index measured below the gap by 3% on average, while Abbe numbers were about a quarter too high, and absorption near the edge was often only half the measured."}, "notes": ["The onsets share the error of HSE06's gap. In our tests on 150 semiconductors to which it gave 1 to 4 eV, HSE06 missed the measured gap by 0.3 eV on average, and was up to about 1 eV too narrow in ionic ones.", "Coordinates of k are in the reciprocal axes of the conventional cell.", "The remaining notes are on the crystal's structure and ground state.", "The gap in r²SCAN is typically 20 to 30% too narrow, by our tests."], "caution": "Some of these results are doubtful; see the notes after them.", "values": {"refractive_index_at_long_wavelengths": 2.87, "electronic_permittivity": 8.25, "refractive_index_at_589_nm": 3.24, "refractive_index_at_589_nm_by_polarisation": {"nearly perpendicular to the bc plane": 3.0, "along b": 3.34, "at 6° from c": 3.38}, "birefringence_at_long_wavelengths": 0.25, "birefringence_at_589_nm": 0.379, "abbe_number": null, "onset_of_direct_absorption_at_1_per_μm_eV": 2.44, "onset_above_band_gap_eV": 0.9, "onset_of_direct_absorption_at_10_per_μm_eV": 2.84, "direct_absorption_at_589_nm_per_μm": 0.012, "efficiency_of_an_ideal_solar_cell_0.5_μm_thick_by_direct_absorption_percent": 7.6}, "structure": {"cell": {"a": 6.823, "b": 4.155, "c": 7.099, "beta": 109.51}, "sites": [["Li", "1a", 0, 0, 0], ["Li", "1f", 0, 0.5, 0.5], ["Th", "1e", 0.5, 0.5, 0], ["Ge", "1g", 0.5, 0, 0.5], ["Se", "2m", 0.2451, 0, 0.745], ["Se", "2n", 0.2513, 0.5, 0.2553]], "relaxed_in": "r²SCAN", "starting_structure": "a calculated one from the Alexandria database"}, "ground_state": {"method": "r²SCAN", "program": "dft", "energy_above_hull_meV_per_atom": 76, "magnetic_order": "none"}, "notes_on_the_results": {"notes": ["Every transition is moved up by 0.27 eV, which makes the least direct gap 1.88 eV, as in HSE06. The band gap in HSE06 is 1.54 eV, and without phonons nothing is absorbed between the two.", "The transition across r²SCAN's least direct gap, at the zone-boundary point k = (0.5, 0, −0.5), is forbidden or nearly so: its Kane energy 2|p|²/m is under 0.01 eV. The first transition at that point whose mean Kane energy is 1 eV or more lies 1.13 eV higher.", "Direct absorption that is under 1 per μm, but can still matter in a thick piece, begins at the least direct gap of 1.88 eV.", "Some polarisation reaches 1 per μm at 2.39 eV, and at 2.75 eV all of them do, a spread of 0.36 eV. The first polarisation lies nearly perpendicular to the bc plane and the last at 26° from c, 56° apart.", "Up to 9 eV, the mean ε₂, smoothed by 0.1 eV, has peaks of 15 at 3.8 eV and 7.9 at 7.0 eV.", "Light of 589 nm lies above the direct gap, so the index there is the real part of a complex one, which we haven't tested and which can change fast with the wavelength. The mean index rises by 0.4213 from 656 to 486 nm, for an Abbe number of 5.3, which doesn't count, since the crystal absorbs at or near those wavelengths.", "Sunlight (AM1.5G) offers 27.7 mA/cm² above the band gap of 1.54 eV, of which a film 500 nm thick on a mirror, with no reflection at its front, absorbs 6.8 by direct transitions. With only the radiative loss of a perfect absorber with that gap, a film's efficiency would be 7.6%. With so indirect a gap a real film also absorbs with a phonon's help, as silicon does, and could be far more efficient."]}, "run_times": {"this_property": ["HSE06 single point with band energies (8 atoms, 80 k-points, bands at 5 k-points): 21 s on 16 vCPUs (Intel Xeon).", "r²SCAN single point with independent-particle optics (8 atoms, 96 k-points, 48-point k-mesh for the optics, 96 bands, k·p interpolation between the k-points): 68 s on 4 vCPUs (Intel Xeon).", "r²SCAN single point with independent-particle optics (8 atoms, 96 k-points, 1 k-point for the optics, 27 empty bands): 21 s on 4 vCPUs (Intel Xeon).", "Together these used 12 vCPU-minutes."]}}